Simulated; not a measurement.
{"formula": "ZrMoAl6", "space_group": "P4/mmm", "property": "electric field gradients and quadrupole couplings", "method": {"name": "r²SCAN", "program": "dft", "known_error": "In our tests on 74 crystals, 83 quadrupole couplings of various elements lay typically 10% from the measured ones, and within 25% four times in five, though small ones can be far off."}, "notes": ["The gradients are for atoms at rest. Vzz is the tensor's principal value of largest size. A coupling is the size of eQVzz/h, for the isotope's tabulated quadrupole moment Q (Stone, IAEA, INDC(NDS)-0833, 2021). A site's number counts its element's sites in the structure's order."], "caution": "Some of these results are doubtful; see the notes after them.", "structure": {"cell": {"a": 3.858, "c": 8.609}, "sites": [["Zr", "1a", 0, 0, 0], ["Mo", "1d", 0.5, 0.5, 0.5], ["Al", "1b", 0, 0, 0.5], ["Al", "1c", 0.5, 0.5, 0], ["Al", "4i", 0, 0.5, 0.2564]], "relaxed_in": "r²SCAN", "starting_structure": "a calculated one from the Materials Project"}, "values": {"sites": {"Zr": {"Vzz_1e21_V_per_m2": -3.51, "asymmetry": 0.0, "isotope": "91Zr", "quadrupole_coupling_size_MHz": 15.0, "highest_NQR_line_MHz": 4.49}, "Mo": {"Vzz_1e21_V_per_m2": -14.6, "asymmetry": 0.0, "isotope": "95Mo", "quadrupole_coupling_size_MHz": 7.77, "highest_NQR_line_MHz": 2.33}, "Al1": {"Vzz_1e21_V_per_m2": 3.28, "asymmetry": 0.0, "Vzz_axis": "along c", "isotope": "27Al", "quadrupole_coupling_size_MHz": 11.6, "highest_NQR_line_MHz": 3.49}, "Al2": {"Vzz_1e21_V_per_m2": 3.97, "asymmetry": 0.0, "Vzz_axis": "along c", "isotope": "27Al", "quadrupole_coupling_size_MHz": 14.1, "highest_NQR_line_MHz": 4.22}, "Al3": {"Vzz_1e21_V_per_m2": -1.0, "asymmetry": 0.55, "Vzz_axis": "along c", "isotope": "27Al", "quadrupole_coupling_size_MHz": 3.56, "highest_NQR_line_MHz": 1.01}}}, "ground_state": {"method": "r²SCAN", "program": "dft", "energy_above_hull_meV_per_atom": 27, "magnetic_order": "none"}, "notes_on_the_results": {"notes": ["By Löwdin's projections, Al1's p orbital along the axis of Vzz holds 0.55 electrons, and the two across it 0.72 each on average; Al2's p orbital along the axis of Vzz holds 0.54 electrons, and the two across it 0.75 each on average; Al3's p orbital along the axis of Vzz holds 0.80 electrons, and the two across it 0.71 each on average. These counts move charge from anions to cations, so they compare only between sites with like neighbours, and to about 0.03 electron. In our tests such counts followed large changes of a gradient, but not always those of about 10%.", "At Zr and Mo, a coarser mesh of k-points may change the gradient by up to a quarter, or by 0.04 × 10²¹ V/m² where it is small."]}, "run_times": {"this_property": ["r²SCAN single point with electric field gradients (8 atoms, 3,072 k-points): 7 s on 16 vCPUs (AMD EPYC).", "r²SCAN single point with electric field gradients (8 atoms, 1,440 k-points): 11 s on 4 vCPUs (AMD EPYC).", "r²SCAN single point (8 atoms, 648 k-points): 8 s on 4 vCPUs (AMD EPYC).", "Together these used 3.1 vCPU-minutes."]}}